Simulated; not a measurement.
{"formula": "Sc6GeAs5", "space_group": "C2/m", "property": "plasma frequency and Fermi velocity", "method": {"name": "r²SCAN", "program": "The DFT code and BoltzTraP2 26.3.1", "known_error": "In our tests on 28 metals, its plasma frequencies missed the measured ones by 13% in the median and were mostly too high, most of all in the magnets Fe and FeSn, at 1.7 and 2.6 times the measured."}, "notes": ["BoltzTraP2 interpolated the bands from 249 irreducible k-points. The sums over the Fermi surface are at 300 K, without spin–orbit coupling. The plasma frequency is Drude's, unscreened. All electrons are taken to have one mean free path λ, which isn't calculated. Correlations that make electrons heavier are left out."], "values": {"plasma_frequency_eV": 3.09, "rms_fermi_velocity_1e5_m_per_s": 5.88, "resistivity_times_mean_free_path_1e-16_ohm_m2": 31.9, "lowest_plasma_frequency_eV": 3.04, "highest_plasma_frequency_eV": 3.17, "resistivity_times_mean_free_path_along_best_axis_1e-16_ohm_m2": 30.8, "resistivity_times_mean_free_path_along_worst_axis_1e-16_ohm_m2": 33.4}, "structure": {"cell": {"a": 6.712, "b": 11.645, "c": 6.708, "beta": 109.56}, "sites": [["Sc", "4i", 0.2511, 0, 0.7497], ["Sc", "8j", 0.2494, 0.3326, 0.75], ["Ge", "2a", 0, 0, 0], ["As", "2d", 0, 0.5, 0.5], ["As", "4g", 0, 0.3334, 0], ["As", "4h", 0, 0.1667, 0.5]], "relaxed_in": "r²SCAN", "starting_structure": "a calculated one from the Alexandria database"}, "ground_state": {"method": "r²SCAN", "program": "dft", "energy_above_hull_meV_per_atom": 50, "magnetic_order": "none"}, "notes_on_the_results": {"notes": ["The plasma frequency is 3.17 eV at 2° from [101], 3.07 along b and 3.04 at 2° from [10−1], with a root mean square of 3.09. On their own k-mesh, these sums have 0.22 states per eV and atom at the Fermi level.", "The resistivity times λ is 30.8 × 10⁻¹⁶ Ω m² at 5° from [101], 31.8 along b and 33.4 at 5° from [10−1], with a harmonic mean of 31.9."]}, "run_times": {"this_property": ["r²SCAN single point with band energies, 3 runs (12 atoms, 192 k-points): from 15 s (bands at 94 k-points) to 27 s (bands at 320 k-points) on 16 vCPUs (AMD EPYC), summing to 61 s.", "BoltzTraP2, band interpolation and Boltzmann transport, 2 runs (12 atoms, 5 bands): 8 s (94 irreducible k-points) and 8 s (249 irreducible k-points) on 4 vCPUs (Intel Xeon).", "Together these used 17 vCPU-minutes."]}}